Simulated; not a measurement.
{"film": "Cu", "face": "Cu(111)", "precursor": "Cu(hfac)2", "co_reactants": ["Zn(C2H5)2"], "abbreviations": {"Hhfac": "hexafluoroacetylacetone (enol), C5H2O2F6", "hfac": "hexafluoroacetylacetonate, C5HO2F6"}, "about": "A calculated cycle of thermal atomic layer deposition (ALD), in growth on one face of the film itself, so it says nothing of nucleation on another material. Its values are calculated, and use a measurement only where they say so. The precursor and the process may never have been tried, and volatility wasn't calculated. * marks an adsorbed species, (g) a gas and (s) a solid. Formulas show which atoms are joined, and no multiple bonds.", "caveat": "In rev-vdW-DF2's tests of this slab with Cl, CO and an adatom, a finer k-mesh than the energies' moved an energy of adsorption by up to 0.02 eV (1.4%), a wider cell (where the site was the same) by 0.03 eV (2.2%), and more held layers by 0.04 eV (3.0%), where the percentages are of those energies' mean size.", "series": ["Thermal ALD on Cu(111) with Zn(C2H5)2, in which the metal's precursor changes", "Thermal ALD on Cu(111) from Cu(hfac)2, in which the co-reactant changes", "Thermal ALD from Cu(hfac)2 and Zn(C2H5)2, in which the film or its face changes"], "conditions": "Cu(hfac)2 at 10 Pa for 2 s, then Zn(C2H5)2 at 100 Pa for 10 s, each followed by 5 s in vacuum.", "method": {"slab": "The slab was cut from the crystal at rev-vdW-DF2's lattice (a = 3.608 Å), and is 6.2 Å thick, with its lowest 50% of atoms held.", "dft": "Plane-wave PAW DFT in our DFT code. Each adsorbed fragment and each step was calculated alone on a slab about 11 to 14 Å wide. Learned potentials proposed poses and paths, and rev-vdW-DF2 gave the structures and the adsorbates' harmonic vibrations. r²SCAN+rVV10, optB88-vdW and RPBE are single points on those. optB88-vdW is close kin to rev-vdW-DF2, so their agreement shows little. RPBE has no dispersion, and can leave a molecule unbound on those structures, which acts as a false barrier to its landing, so its kinetics means little for bulky precursors.", "network": "The steps were listed by rule: the loss of each ligand, the scissions of small fragments, chosen transfers of H and of ligands, and the ways to volatile products. A step outside that list may be faster. A metal complex or silane that any of our cycles doses is taken only in the pose in which it lands, even where a step makes it on the face. Some have a form that is lower by 0.2 to about 2 eV, so such a step can be far too slow. A larger ligand breaks down only by the one or two routes that a rough search with the learned potential PET-MAD found easiest, and takes H in one order. That choice matters: for one Ru precursor, adding other cycles' carbon fragments cut the growth 7 to 600 times, and the precursor's own deposition thousands of times. The co-reactant by itself runs on all this cycle's steps, which depend on the precursor's ligands, so its own deposit, and whether growth counts as self-limited, can differ greatly between cycles on one face.", "rates": "Harmonic transition-state theory, on the adsorbates' own modes less a saddle's lowest, with those under 50 cm⁻¹ raised to that, and ideal gases with their full entropy. There's no tunnelling, and equivalent paths count once. Diffusion and a molecule's landing in its adsorbed state are assumed to have no barrier. An atom joins or leaves a solid, with no barrier, as a bare adatom. On a flat face a lone one usually lies well above the solid, so the last ligand may leave more easily at a real step or island. A metal atom can also do so with one of the face's O, as at a kink, and in a further run with one halogen. Either can give etching, which may or may not be real. Where DFT's layers of a compound film's own elements, or of Al or Zn, gather into islands, atoms also pass straight between those and the solids, which can speed etching as well as growth, though a step's values are a lone adatom's. Other atoms first have to leave theirs.", "simulation": "Our own mean-field rate equations, with 15 sites a nm² and nothing fitted to measurements, ran from the clean face for up to 100 cycles. Residues can go on building up for thousands, so even a growth that isn't marked as still changing may later fall, or stop. By-products never return, one with a metal, Si or B but no C or H leaves no faster than its vapour pressure in that functional allows (where it isn't also a reactant, and the calculated solids and 100 Pa of O2 can make it up; RPBE's is often many powers of ten above the others', and can give false etching), and the face keeps its structure. In a cycle, residues stay on top and block the face, and a solid that their chemical potentials favour is only noted. The precursor was also run by itself, on the steps that all its cycles on this face share, and once more with its metal's carbides, nitrides, oxides and phosphides free to grow and one atomic layer of the film within reach. Any carbon of its own can also become graphite, with no barrier, in a third such run, and in no other. In those three its own O, and its N except on a nitride, are crowded as its other fragments are. No other solid has a surface of its own, so the model can miss the growth of an oxide that ends a real window. The cycles ended sooner only where they repeated exactly, or were very slow to integrate. Any others are marked as still changing if their deposit varied by over 5% plus 0.005 atoms a nm² in the last 30, unless they swing. A swing's mean can depend on the time steps. Bare foreign adatoms that are under 1e-20 a site name no solid, unless the face also holds islands of them, or bare carbon chains.", "crowding": "A fragment's binding weakens as in DFT's layers of it, or of one with the same two or more atoms other than H, and steeply beyond the densest, which a small cell can make too sharp for a large ligand. Any other, and NH3, is raised by the layer's spreading pressure times its van der Waals footprint, and if it's volatile by at most its binding. Any attraction in DFT's layers is left out, unless single atoms gather into islands. A gas with a calculated vapour pressure counts as volatile above 1e-4 Pa, a sharp switch that can itself start or stop the growth. Only this cycle's own layers lend their curves, so another cycle on this face may crowd the same fragment differently. A molecule that may lie on top of the layer takes almost no room, so one that evaporates slowly can pile up past a layer. A metal complex's saddle is raised as its reactants are, and any other by the mean of its two sides. There are no hydrogen bonds between unlike species, so NH3 and H2O are hindered too much. In 5678 of our rev-vdW-DF2 calculations of a fragment or a saddle in a layer of another, made after this rule was chosen, the mean rise was 0.52 eV, and 0.80 eV by this rule, whose mean error was 0.50 eV (77% of the rises' mean size). 40% of those layers were of O, CO, Cl or F, and 75% on pure metals. A full layer can jam, since a step's products need their whole size in it, which can give a false lack of growth. Growth can be very sensitive to those sizes: making one residue 7% smaller cut one cycle's a hundredfold, and giving fragments that differ only in H their own sizes, in place of one, moved some onsets by over 200 K, in several functionals alike. The model also assumes that H crowds only H, that bare metal atoms crowd only each other, that a co-reactant's own O, N, halogen, Si, B, Al or Zn species crowd only each other (but for O beside a halide or oxide precursor), and that all the rest crowd each other. In DFT's layers those groups do crowd each other. The assumption stands in for a real layer's defects and for reactions on top of it, so the groups' amounts can add up to more than a real face holds. One further run has a single group. Where a layer was calculated in two cells, and its lone fragment binds more strongly in the wider one than in the narrower, that gain is left out, as is any smaller repulsion."}, "checks_against_measurements": ["This model missed our pass mark against published processes (70% of each outcome right, and temperatures within 50 K, better than guessing their median and 75% in order). So did an earlier version, whose cases guided its changes. It ran at its own doses, on flat faces, and is fitted to no case, but wasn't built blind to any. Growth counted, self-limited or not, at any temperature that the paper tried, unless one foreign solid stayed favoured. The figures are rev-vdW-DF2's. Its new cases are too few for a pass. Of 6 processes that grew the metal, it grew it in 3, but all of those are just old cases with one more dose. In 6 that grew an oxide or a nitride, it grew no metal, but nothing else either. For 7 precursors, its temperatures of decomposition were a mean 219 K from the published ones (42% of the absolute temperature; +162 K with its sign), or 120 K (23%; +40 K) if their carbon can become graphite, against 85 K for guessing their median. Many of the published ones are only upper bounds, and one is disputed. On the old cases, which are no test of the changes, it grew the metal in 19 of the 24 that did (RPBE in 4, and rev-vdW-DF2 in 2 if every adsorbate crowds every other), and wrongly in 3 of the 11 that didn't. It was off by 78 K (16%; +58 K) in 18 lowest reported temperatures of growth, against 47 K for guessing, and by 267 K (50%; +255 K) in 8 of decomposition, or 126 K (24%; +37 K) with graphite, against 86 K. Temperatures outside 50 to 650 °C count as those ends, and without graphite 9 of the 15 precursors didn't decompose below 650 °C. Most of the processes that grew the metal burn the ligands of Ru, Rh or Ir, and none confirms the model's growth from a chloride, or of a silicide or an aluminide.", "The model also missed our pass mark on published processes for Co, Cu, Ni, Pt, W and four nitrides, with no silicide or aluminide among them. They were listed beforehand, but the model was then changed after runs on closely related cycles, and a few weren't calculated. In rev-vdW-DF2 it grew the metal in 13 of 15 that did (7 if every adsorbate crowds every other, and 4 in RPBE), though two of those were only a Cu precursor's own decomposition. The count stayed at 13 until more of nitrogen's steps were added, which made it 14, but that came after these results had been seen, so the gain is no test. It grew the metal in just 2 of 12 more that had been set aside as poorer tests. It grew a conducting nitride in 2 of 10 that did, and only from 450 °C. Of 28 that gave an oxide, another nitride or nothing, it wrongly grew the conductor in 11 (4 with that crowding), and nothing in 14. With O₂ or O₃ as the only co-reactant, all 12 processes of Co, Cu, Ni and W really gave oxides, but it gave the metal in 7. It was off by a mean 122 K (23% of the absolute temperature; +89 K with its sign) in 11 lowest reported temperatures of growth, most of all on the nitrides, against 79 K for guessing their median. In 11 temperatures of decomposition, many only bounds and none on Cu or Ni, it was off by 264 K (51%; +264 K), or 135 K (26%; +84 K) with graphite, against 66 K. Those figures count as 650 °C the 2 that didn't grow below that, and the 7 that didn't decompose (1 with graphite).", "Against the tabulated enthalpies of 26 whole reactions of 12 precursors (halides, carbonyls and RuO₄), for each molecule of precursor, the mean absolute error was 1.57 eV (47% of the mean size) in rev-vdW-DF2, 1.59 (47%) in r²SCAN+rVV10, 1.94 (57%) in optB88-vdW and 1.76 (52%) in RPBE. Every one was too far uphill in every method, so the methods' spread doesn't show this error. VASP repeated three of them in all but RPBE, and was a further 0.05 to 0.36 eV uphill (2% to 13% of the error). In rev-vdW-DF2, 93 differences between them of over 0.3 eV (5.1 on average) were 15% off, and 95% had the right sign. So rev-vdW-DF2 missed our pass mark (0.5 eV and 15%). For 3 that burn two precursors' ligands, the mean absolute error was 5.53 eV (8.9% of the mean size) in rev-vdW-DF2, 4.46 (7.1%) in r²SCAN+rVV10, 5.67 (9.1%) in optB88-vdW and 4.88 (7.8%) in RPBE. So rev-vdW-DF2 missed our pass mark (the same).", "Against 15 barriers of small molecules on Ru, Rh, Ir and NiAl, derived from measurements (three are those of functionals that match molecular beams, one of them RPBE), the mean absolute error was 0.41 eV (46% of the mean size) in rev-vdW-DF2, 0.50 (55%) in r²SCAN+rVV10, 0.35 (39%) in optB88-vdW and 0.16 (18%) in RPBE. On average rev-vdW-DF2 put the 7 from the gas 0.56 eV (77%) too low, the 5 splittings on the surface 0.29 eV (31%) too low and the 3 recombinations 0.28 eV (22%) too high. In rev-vdW-DF2, 29 differences between them of over 0.2 eV (0.87 on average) were 58% off, and 86% had the right sign. So rev-vdW-DF2 missed our pass mark (0.2 eV and 25%, with differences under 50% off and 85% right in sign). RPBE met it. Trends between faces are barely tested. No measured case had a halogen, a precursor or a large ligand, or was on Mo or a silicide.", "Against 9 binding energies of H, O and small molecules on Ru, Rh and Ir, derived from measurements, the mean absolute error was 0.33 eV (29% of the mean size) in rev-vdW-DF2, 0.49 (43%) in r²SCAN+rVV10, 0.33 (29%) in optB88-vdW and 0.29 (25%) in RPBE. In rev-vdW-DF2, all of them were too strong. RPBE's error is mostly that of NH₃ and two alkanes, which it binds too weakly or not at all. In rev-vdW-DF2, 7 differences between them of over 0.2 eV (0.61 on average) were 25% off, and 100% had the right sign. So rev-vdW-DF2 missed our pass mark (0.2 eV and 25%, with differences under 50% off and 85% right in sign). Trends between faces are barely tested. No measured case had a halogen, a precursor or a large ligand, or was on Mo or a compound."], "this_network": {"fragments": 77, "steps": {"with a saddle": 104, "with an estimated top": 2, "dropped, since a fragment of theirs falls apart by itself": 2}, "layers": 14}, "how_steps_are_given": "Each functional's list is the reaction energy and the barrier (electronic, in eV), and log10 of the rate constant per second at 200, 300 and 400 °C. All are for the bare face, and count from reactants that lie apart, so crowding changes them. A rate is the constant times each reactant's coverage, and a landing's is for one site at its dose's pressure. The bonds and the prefactor are rev-vdW-DF2's, and the prefactor goes with the electronic barrier at 300 °C. The lists of fastest steps rank only scissions, chosen transfers and desorption, and not additions or most other reverse steps, which may be faster.", "cycle": {"simulation": "rev-vdW-DF2's at 75 °C", "outcome": "self-limited growth", "its last cycle's balance for each Cu atom, to two figures, without traces but with side reactions, which an endless supply of gas can make huge": "Cu(hfac)2(g) + 2 Zn(C2H5)2(g) → Cu(s) + 1.9 Zn(C2H5)(hfac)(g) + 0.05 Zn(g) + 0.076 Hhfac(g) + 1.3 C2H4(g) + 0.73 C2H6(g) + 0.24 H2(g)", "route": "One closed route along that cycle's net flows, for one unit of Cu. Others run beside it, so its net reaction needn't be the balance.", "net": {"reaction": "Cu(hfac)2(g) + 2 Zn(C2H5)2(g) → Cu(s) + 2 Zn(C2H5)(hfac)(g) + C2H4(g) + C2H6(g)", "electronic energy, and free energy at 200, 300 and 400 °C with each gas at 1 bar, in eV": {"rev-vdW-DF2": [-2.43, -3.19, -3.34, -3.5], "r²SCAN+rVV10": [-2.39, -3.14, -3.3, -3.45], "optB88-vdW": [-2.43, -3.18, -3.34, -3.49], "RPBE": [-2.22, -2.97, -3.13, -3.28]}, "agreement": "The functionals agree on the sign at 300 °C, where they differ by up to 0.21 eV, or 6% of its mean size.", "by_other_methods": {"about": "Enthalpy at 298 K, partly from measurement. The gases and the solid's free atoms are in each method, in Gaussians, with rev-vdW-DF2's vibrations. The atoms condense by their elements' measured enthalpies of sublimation (CRC Handbook, 2000), and a compound forms from its elements in rev-vdW-DF2. It has no spin–orbit coupling, whose lowering of a heavy atom would put deposition further downhill. No rate or simulation uses it. Against the tabulated enthalpies of 12 reductions of gaseous halides and oxides by H₂, the mean absolute error was 0.46 eV (20% of the mean size) in ωB97M-V, 0.55 (23%) in ωB97M(2) and 0.35 (15%) in CCSD(T). So ωB97M-V missed our pass mark (0.5 eV and 15%). On the 26 reactions by which the slabs' methods were checked, the mean absolute error was 0.72 eV (21% of the mean size) in ωB97M-V, 0.85 (25%) in ωB97M(2) and 0.32 (9.4%) in CCSD(T). On the 3 that burn ligands, the mean absolute error was 1.68 eV (2.7% of the mean size) in ωB97M-V, 1.68 (2.7%) in ωB97M(2) and 0.32 (2.1%) in CCSD(T) (on the 1 that gave a value). No scored case had Rh or Ir.", "enthalpy_at_25_°C_eV": {"ωB97M-V": -2.47, "ωB97M(2)": -2.57}}}, "doses": [{"dose": "Cu(hfac)2", "sum": "Cu(hfac)2(g) + 2 Zn(C2H5)* → Cu(s) + 2 Zn(C2H5)(hfac)(g)", "steps": [{"step": "Cu(hfac)2(g) → Cu(hfac)2*", "rev-vdW-DF2": [-1.65, 0.0, 3.6, 3.5, 3.5], "r²SCAN+rVV10": [-2.08, 0.0, 3.6, 3.5, 3.5], "optB88-vdW": [-2.04, 0.0, 3.6, 3.5, 3.5], "RPBE": [0.42, 0.42, -5.9, -4.9, -4.2]}, {"step": "Cu(hfac)2* → Cu(hfac)* + hfac*", "rev-vdW-DF2": [0.04, 0.1, 11.5, 11.7, 11.9], "r²SCAN+rVV10": [-0.01, 0.11, 11.4, 11.6, 11.8], "optB88-vdW": [0.16, 0.16, 11.6, 11.8, 11.9], "RPBE": [-0.17, 0.04, 12.1, 12.2, 12.3], "bonds_at_the_saddle": "Cu–O 2.46 Å", "log10_prefactor": 12.6}, {"step": "Cu(hfac)* → Cu* + hfac*", "rev-vdW-DF2": [0.62, 0.69, 5.7, 7.0, 7.9], "r²SCAN+rVV10": [0.56, 0.67, 5.9, 7.1, 8.0], "optB88-vdW": [0.59, 0.63, 6.4, 7.5, 8.3], "RPBE": [1.07, 1.07, 1.6, 3.6, 5.0], "bonds_at_the_saddle": "Cu–O 3.89 Å", "log10_prefactor": 13.0}, {"step": "Zn(C2H5)* + hfac* → Zn(C2H5)(hfac)*", "times": "2", "rev-vdW-DF2": [-0.28, 0.0, 12.4, 12.3, 12.3], "r²SCAN+rVV10": [-0.2, 0.05, 11.4, 11.5, 11.6], "optB88-vdW": [-0.35, 0.0, 13.0, 13.0, 12.9], "RPBE": [-0.21, 0.01, 11.9, 11.9, 11.9], "bonds_at_the_saddle": "Zn–O 2.17 Å", "log10_prefactor": 12.3}, {"step": "Zn(C2H5)(hfac)* → Zn(C2H5)(hfac)(g)", "times": "2", "rev-vdW-DF2": [1.12, 1.12, 6.4, 8.4, 9.7], "r²SCAN+rVV10": [1.6, 1.6, 1.3, 4.2, 6.1], "optB88-vdW": [1.38, 1.38, 3.7, 6.1, 7.8], "RPBE": [-0.45, 0.0, 13.0, 13.1, 13.1], "log10_prefactor": 18.2}, {"step": "Cu* → Cu(s)", "reaction_energy_eV": {"rev-vdW-DF2": -0.81, "r²SCAN+rVV10": -0.97, "optB88-vdW": -0.76, "RPBE": -0.7}}]}, {"dose": "Zn(C2H5)2", "sum": "2 Zn(C2H5)2(g) → 2 Zn(C2H5)* + C2H4(g) + C2H6(g)", "steps": [{"step": "Zn(C2H5)2(g) → Zn(C2H5)* + C2H5*", "times": "2", "note": "No minimum was found for Zn(C2H5)2*, whose pieces stand for it.", "rev-vdW-DF2": [-1.07, 0.0, 4.9, 4.8, 4.8], "r²SCAN+rVV10": [-1.48, 0.0, 4.9, 4.8, 4.8], "optB88-vdW": [-1.12, 0.0, 4.9, 4.8, 4.8], "RPBE": [-0.02, 0.0, 1.7, 1.9, 2.0]}, {"step": "C2H5* → C2H4* + H*", "rev-vdW-DF2": [0.1, 0.73, 6.2, 7.4, 8.2], "r²SCAN+rVV10": [0.03, 0.69, 6.7, 7.8, 8.5], "optB88-vdW": [0.12, 0.81, 5.4, 6.7, 7.6], "RPBE": [0.2, 0.87, 4.8, 6.2, 7.2], "bonds_at_the_saddle": "C–H 1.56 Å", "log10_prefactor": 13.8}, {"step": "C2H5* + H* → C2H6*", "rev-vdW-DF2": [-0.91, 0.53, 7.3, 8.4, 9.1], "r²SCAN+rVV10": [-0.69, 0.68, 5.7, 7.0, 8.0], "optB88-vdW": [-1.0, 0.53, 7.4, 8.4, 9.1], "RPBE": [-1.3, 0.47, 8.0, 8.9, 9.6], "bonds_at_the_saddle": "C–H 1.80 Å", "log10_prefactor": 13.1}, {"step": "C2H4* → C2H4(g)", "rev-vdW-DF2": [0.43, 0.43, 11.6, 12.2, 12.6], "r²SCAN+rVV10": [0.66, 0.66, 9.1, 10.2, 10.9], "optB88-vdW": [0.43, 0.43, 11.6, 12.2, 12.6], "RPBE": [-0.23, 0.0, 13.0, 13.1, 13.1], "log10_prefactor": 16.0}, {"step": "C2H6* → C2H6(g)", "rev-vdW-DF2": [0.2, 0.2, 11.8, 12.0, 12.1], "r²SCAN+rVV10": [0.28, 0.28, 11.0, 11.3, 11.6], "optB88-vdW": [0.27, 0.27, 11.1, 11.4, 11.6], "RPBE": [-0.16, 0.0, 13.0, 13.1, 13.1], "log10_prefactor": 13.8}]}]}, "competing_reactions": {"fastest_steps_of_each_reactant_and_ligand": {"Cu(hfac)2*": [{"step": "Cu(hfac)2* → Cu(hfac)* + hfac*", "values": "as above"}, {"step": "Cu(hfac)2* + H* → Cu(hfac)* + Hhfac*", "rev-vdW-DF2": [0.15, 5.1, 6.6, 7.7], "r²SCAN+rVV10": [0.53, 1.07, 2.7, 4.6, 6.0], "optB88-vdW": [0.25, 0.87, 4.8, 6.3, 7.4], "RPBE": [-0.54, 0.67, 6.9, 8.1, 8.9], "bonds_at_the_saddle": "Cu–O 2.40 Å, O–H 1.35 Å", "log10_prefactor": 14.0}, {"step": "Cu(hfac)2* → Cu(CF3C(O)CC(CF3)O)(hfac)* + H*", "rev-vdW-DF2": [0.36, 1.22, 1.7, 3.6, 5.0], "r²SCAN+rVV10": [0.08, 1.09, 3.0, 4.7, 5.9], "optB88-vdW": [0.46, 1.32, 0.6, 2.7, 4.2], "RPBE": [0.94, 1.64, -2.8, -0.1, 1.8], "bonds_at_the_saddle": "C–H 1.66 Å", "log10_prefactor": 14.3}, {"step": "Cu(hfac)2* → Cu(hfac)2(g)", "rev-vdW-DF2": [1.65, 1.65, 0.3, 3.3, 5.3], "r²SCAN+rVV10": [2.08, 2.08, -4.2, -0.5, 2.1], "optB88-vdW": [2.04, 2.04, -3.8, -0.1, 2.4], "RPBE": [-0.42, 0.0, 13.0, 13.1, 13.1], "log10_prefactor": 17.8}], "hfac*": [{"step": "hfac* → CF2C(O)CHC(CF3)O* + F*", "rev-vdW-DF2": [0.14, 0.92, 3.3, 4.9, 6.0], "r²SCAN+rVV10": [-0.16, 0.85, 4.0, 5.5, 6.5], "optB88-vdW": [0.12, 0.87, 3.8, 5.3, 6.4], "RPBE": [0.69, 1.33, -1.2, 1.2, 2.9], "bonds_at_the_saddle": "C–F 1.93 Å", "log10_prefactor": 13.0}, {"step": "hfac* → CF3C(O)CC(CF3)O* + H*", "rev-vdW-DF2": [0.37, 1.15, 1.7, 3.6, 4.9], "r²SCAN+rVV10": [0.22, 1.15, 1.8, 3.6, 4.9], "optB88-vdW": [0.46, 1.26, 0.6, 2.6, 4.1], "RPBE": [0.62, 1.3, 0.2, 2.3, 3.8], "bonds_at_the_saddle": "C–H 1.70 Å", "log10_prefactor": 13.7}], "C2H5*": [{"step": "C2H5* → C2H4* + H*", "values": "as above"}, {"step": "C2H5* → CH3CH* + H*", "rev-vdW-DF2": [0.64, 1.13, 2.2, 4.0, 5.3], "r²SCAN+rVV10": [0.53, 1.09, 2.6, 4.4, 5.6], "optB88-vdW": [0.72, 1.21, 1.3, 3.3, 4.7], "RPBE": [0.73, 1.24, 1.0, 3.0, 4.5], "bonds_at_the_saddle": "C–H 1.83 Å", "log10_prefactor": 14.0}, {"step": "C2H5* → CH2* + CH3*", "rev-vdW-DF2": [1.02, 1.55, -2.9, -0.1, 1.8], "r²SCAN+rVV10": [0.8, 1.52, -2.6, 0.1, 2.0], "optB88-vdW": [1.1, 1.58, -3.2, -0.4, 1.6], "RPBE": [1.22, 1.67, -4.2, -1.2, 0.9], "bonds_at_the_saddle": "C–C 2.34 Å", "log10_prefactor": 13.5}]}, "the_precursor_alone": {"about": "One dose and purge of the precursor on the clean face at 400 °C, in rev-vdW-DF2's simulation.", "gases_given_off_less_taken_up_per_nm2": {"Cu(hfac)2(g)": -2.0, "HF(g)": 1.2, "Hhfac(g)": 1.1, "C2H2(g)": 0.13, "H2(g)": 0.056, "C2H4(g)": 0.018}, "left_on_each_nm2": {"CF3C(O)CC(CF3)O*": 2.5, "F*": 0.67, "CCO*": 0.62}, "one_of_its_routes": "Cu(hfac)2(g) → Cu(s) + Hhfac(g) + CF3C(O)CC(CF3)O*", "steps": [{"step": "Cu(hfac)2(g) → Cu(hfac)2*", "values": "as above"}, {"step": "Cu(hfac)2* → Cu(hfac)* + hfac*", "values": "as above"}, {"step": "Cu(hfac)* → Cu* + hfac*", "values": "as above"}, {"step": "hfac* → CF3C(O)CC(CF3)O* + H*", "values": "as above"}, {"step": "hfac* + H* → Hhfac*", "rev-vdW-DF2": [0.1, 0.88, 4.4, 6.0, 7.1], "r²SCAN+rVV10": [0.54, 1.17, 1.4, 3.5, 5.0], "optB88-vdW": [0.1, 0.91, 4.1, 5.8, 6.9], "RPBE": [-0.38, 0.68, 6.5, 7.8, 8.6], "bonds_at_the_saddle": "O–H 1.37 Å", "log10_prefactor": 13.7}, {"step": "Hhfac* → Hhfac(g)", "rev-vdW-DF2": [0.47, 0.47, 12.9, 13.1, 13.1], "r²SCAN+rVV10": [0.67, 0.67, 10.7, 11.8, 12.5], "optB88-vdW": [0.66, 0.66, 10.8, 11.9, 12.6], "RPBE": [-0.35, 0.0, 13.0, 13.1, 13.1], "log10_prefactor": 17.2}, {"step": "Cu* → Cu(s)", "values": "as above"}]}, "by_thermodynamics": {"about": "Each reactant's most favourable overall reaction by itself or with the film, whatever its rate, among the calculated solids and this network's gases, by rev-vdW-DF2's free energy at 300 °C.", "Cu(hfac)2": {"reaction": "4 Cu(s) + Cu(hfac)2(g) → 5 CuF2(s) + 8 C(s) + 2 CO2(g) + 2 HF(g)", "electronic energy, and free energy at 200, 300 and 400 °C with each gas at 1 bar, in eV": {"rev-vdW-DF2": [-5.39, -7.35, -7.71, -8.06], "r²SCAN+rVV10": [-7.94, -9.89, -10.25, -10.61], "optB88-vdW": [-6.79, -8.75, -9.11, -9.46], "RPBE": [-3.96, -5.91, -6.27, -6.63]}, "agreement": "The functionals agree on the sign at 300 °C, where they differ by up to 3.98 eV, or 48% of its mean size."}, "Zn(C2H5)2": {"reaction": "Cu(s) + Zn(C2H5)2(g) → CuZn(s) + 3/2 C(s) + 5/2 CH4(g)", "electronic energy, and free energy at 200, 300 and 400 °C with each gas at 1 bar, in eV": {"rev-vdW-DF2": [-2.45, -3.23, -3.38, -3.52], "r²SCAN+rVV10": [-2.71, -3.5, -3.64, -3.78], "optB88-vdW": [-2.42, -3.21, -3.36, -3.49], "RPBE": [-2.02, -2.81, -2.95, -3.09]}, "agreement": "The functionals agree on the sign at 300 °C, where they differ by up to 0.69 eV, or 21% of its mean size."}}, "decomposition_in_the_gas": {"method": "Single points in Gaussian bases in our DFT code, on PBE0-D3(BJ) structures, for the single steps that a search with the learned potential OrbMol-v2 found likeliest. Saddles have transition-state theory's rates, and bonds that break without one a ceiling, from rejoining at every collision. The rates are for 10 Pa of the vapour in 100 Pa of N2, and are forward ones alone, so less is lost where the products rejoin. Surfaces, chains and routes of several steps aren't counted, and can be far faster. Against 5 measured rates of silanes' and aluminium alkyls' eliminations at high pressure, the rates were off by a mean factor of 18.1 in ωB97M-V, 19.8 in PBE0-D3(BJ) and 86.0 in r²SCAN-D4. As free-energy barriers, in ωB97M-V, 8 differences between them of over 0.2 eV (0.68 on average) were 29% off, and 100% had the right sign. So ωB97M-V missed our pass mark (tenfold, with differences under 50% off and 85% right in sign). No transition metal's rate was checked, nor the slowing at low pressure. These rates aren't in the simulation.", "Cu(hfac)2": {"fastest_at_400_°C": "Cu(hfac)2 → Cu(hfac) + hfac", "log10 of a ceiling on the calculated channels' forward rate per second at 200, 300 and 400 °C": {"ωB97M-V": [-12.0, -6.1, -2.0], "PBE0-D3(BJ)": [-12.3, -6.5, -2.4], "r²SCAN-D4": [-9.9, -5.6, -2.3], "ωB97M(2)": [-8.6, -3.4, 0.3]}}, "Zn(C2H5)2": {"fastest_at_400_°C": "Zn(C2H5)2 → Zn(C2H5) + C2H5", "doubts": ["The total lacks Zn(C2H5)2 → Zn(CH3CH) + C2H6, which has no rate but may be faster."], "log10 of a ceiling on the calculated channels' forward rate per second at 200, 300 and 400 °C": {"ωB97M-V": [-8.5, -4.7, -1.7], "PBE0-D3(BJ)": [-8.0, -4.0, -0.7], "r²SCAN-D4": [-6.4, -2.9, 0.0], "ωB97M(2)": [-8.7, -5.0, -2.1], "CCSD(T)": [-8.4, -4.7, -2.1]}}}}, "simulated_growth": {"about": "Simulated every 25 °C. Growth is the metal's atoms a nm² in the last cycle, and counts from 0.15. It's unlimited, as in chemical vapour deposition, if it's over 30 or if a dose of the precursor by itself still deposits over a quarter as much after 200 to 1,900 s of it, on the shared steps, which lack any traps or routes that this cycle's add. That deposit may then still be changing, by tenfold or more. What one reactant deposits otherwise is named at about that share, and etching is a net loss of the metal. Such rates assume an endless supply of gas. Self-limited growth needn't be saturated, since the cycle may clear the residues that stop a reactant by itself. A window is where growth is self-limited, the metal's share of the deposit is within 9 at.% of the film's, the precursor doesn't go on depositing with its residues, and no foreign solid is named. One is named only if it's favoured at the end of every dose (in unlimited growth, of the precursor's), among the elements and the incomplete set of compounds, nearly all binary, that were calculated. The face also has to hold over one atom a nm² of each of its foreign elements, even if only in whole ligands, so a solid may be favoured within a window too. Of several, the one that gains most for each of its atoms is named, though another may be more stable. Wherever growth passed those tests as self-limited, up to five cycles were also run with the precursor's dose 100 times as long, and likewise with that of any co-reactant with Al or Zn. The precursor's part of a deposit is its metal, and that co-reactant's is all the rest. Unless that part was then under 4.5 atoms a nm², or under 7.5 times the usual growth, whole runs followed with the dose 10 and 100 times as long, and one that swings gives its mean. A rise from one length to the next is steep if each usual dose's length adds over 0.15 atoms a nm², and over a quarter of the usual growth. Growth doesn't count as self-limited where that part passes 45 atoms a nm² (80 for the precursor on a metal, with a co-reactant of Si or B, or with one of Al or Zn where the precursor alone deposits under 0.15) with or after a steep rise, even if it then levels off. Where the hundredfold dose gave under 45, but over 13.5 and over 22.5 times the usual growth, a dose 1,000 times as long was run too, which counts only if its own rise is steep. All those runs start from the clean face, which a longer dose can poison sooner, so a rise can be missed. The amounts are given up to 400 °C, and not for the further runs. All four functionals put every checked deposition from a halide, a carbonyl or RuO4 too far uphill, by about half of its enthalpy's mean size, so a lack of growth, or etching, may be false even where they agree.", "doubt": "As the precursor lands, a ligand already lets go of much of its hold on the metal, so its binding includes that, and its first barriers aren't those of the whole molecule. Whether a search finds such a form is partly chance, and can make similar precursors' binding differ by over 2 eV. The precursor's carbon has no sink in the model's main runs, so any that stays shuts the face, and limits the growth by assumption. A lack of deposition by the precursor alone, or a window's upper end, is therefore no sign that it's stable. In the other limit, if its carbon can also become graphite with no barrier, which may be too easy, the precursor alone still stops up to 650 °C in rev-vdW-DF2. Other residues, or fragments that don't reach bare C, can still shut the face, so that is no sign of stability either. Zn leaves as fast as its vapour pressure in the model allows at 100 °C in rev-vdW-DF2; 200 to 650 °C in r²SCAN+rVV10. That rate is an upper bound, and the pressure can be several powers of ten off, so any etching, onset or end of growth there is unsure.", "rev-vdW-DF2": {"outcomes": {"50 to 75 °C": "self-limited growth", "100 to 500 °C": "self-limited growth, with solid C favoured", "525 to 650 °C": "self-limited growth"}, "°C": [100, 150, 200, 250, 300, 350, 400], "Cu in a cycle": [4.0, 3.4, 3.9, 2.7, 2.6, 2.3, 2.0], "Cu from the precursor alone, with no sink for its carbon": [0, 0, 0, 0, 0, 0, 0], "Cu from the precursor alone, if its residues can form solids, and its carbon graphite, with no barrier": [0, 0, 0, 0, 0, 0, 0], "C left in broken ligands by its first dose": [3.1, 10, 14, 14, 14, 14, 14]}, "r²SCAN+rVV10": {"outcomes": {"50 °C": "growth, with solid C favoured; the co-reactant by itself, from the clean face, goes on depositing its own metal", "75 °C": "growth, off the film's composition, with solid C favoured; the co-reactant by itself, from the clean face, goes on depositing its own metal", "100 to 550 °C": "the cycles deposit an excess of the co-reactant's metal, off the film's composition, with solid C favoured; the co-reactant by itself, from the clean face, goes on depositing its own metal", "575 to 625 °C": "the cycles deposit an excess of the co-reactant's metal, off the film's composition; the co-reactant by itself, from the clean face, goes on depositing its own metal", "650 °C": "growth; the deposit rises steeply with a longer dose of Zn(C2H5)2, to several layers"}, "°C": [100, 150, 200, 250, 300, 350, 400], "Cu in a cycle": [2.4, 2.3, 2.4, 2.7, 2.5, 2.4, 2.3], "Zn in a cycle": [87, 2100, 25000, 190000, 1000000, 4200000, 9100000], "Cu from the precursor alone, with no sink for its carbon": [0, 0, 0, 0, 0, 0, 0], "Cu from the precursor alone, if its residues can form solids, and its carbon graphite, with no barrier": [0, 0, 0, 0, 0, 0, 0], "atoms from Zn(C2H5)2 alone, in one dose after a long exposure of the clean face": [90, 2100, 25000, 190000, 1000000, 4200000, 9100000], "C left in broken ligands by its first dose": [3.9, 11, 14, 14, 12, 11, 10]}, "optB88-vdW": {"outcomes": {"50 °C": "self-limited growth", "75 to 525 °C": "self-limited growth, with solid C favoured", "550 to 650 °C": "self-limited growth"}, "°C": [100, 150, 200, 250, 300, 350, 400], "Cu in a cycle": [4.3, 2.6, 3.2, 2.6, 2.4, 2.1, 1.8], "Cu from the precursor alone, with no sink for its carbon": [0, 0, 0, 0, 0, 0, 0], "Cu from the precursor alone, if its residues can form solids, and its carbon graphite, with no barrier": [0, 0, 0, 0, 0, 0, 0], "C left in broken ligands by its first dose": [0.4, 4.8, 12, 14, 14, 14, 13]}, "RPBE": {"outcomes": {"50 to 650 °C": "no growth of Cu"}, "°C": [100, 150, 200, 250, 300, 350, 400], "Cu in a cycle": [0, 0, 0, 0, 0, 0, 0], "Cu from the precursor alone, with no sink for its carbon": [0, 0, 0, 0, 0, 0, 0], "Cu from the precursor alone, if its residues can form solids, and its carbon graphite, with no barrier": [0, 0, 0, 0, 0, 0, 0], "C left in broken ligands by its first dose": [0, 0, 0, 0, 0, 0, 0], "at_400_°C_where_the_cycles_give_no_growth": {"left_on_each_nm2": {}, "most_limiting_step": "hfac* → CF3C(O)CC(CF3)O* + H*, in the dose and purge of Cu(hfac)2. Its barrier on the bare face is 1.30 eV. Made ten times faster both ways, it raises the growth a few cycles later from 5.2e-05 to 0.0002, the most of 48 tried that pile up no residue. Over the last 20 of 200 more cycles the mean growth is 0.00019 with that haste, and 5.2e-05 without."}}, "rev-vdW-DF2, if every adsorbate crowds every other": {"50 to 75 °C": "self-limited growth", "100 to 150 °C": "no growth of Cu", "175 to 225 °C": "self-limited growth, with solid C favoured", "250 to 650 °C": "self-limited growth"}}, "one_simulated_cycle": {"about": "Cycle 100 of rev-vdW-DF2's simulation at 75 °C, on each nm². Only the largest amounts are given.", "doses": [{"dose": "Cu(hfac)2", "gases_given_off_less_taken_up": {"Cu(hfac)2(g)": -4.6, "Zn(C2H5)(hfac)(g)": 3.9, "Hhfac(g)": 0.35, "C2H4(g)": 0.15, "C2H6(g)": 0.041, "Zn(C2H5)2(g)": 0.01}, "left_after_its_purge": {"Zn*": 16, "hfac*": 2.5, "Zn(hfac)*": 2.4, "CF3C(O)CC(CF3)O*": 0.13, "F*": 0.13, "CCO*": 0.056}}, {"dose": "Zn(C2H5)2", "gases_given_off_less_taken_up": {"Zn(C2H5)2(g)": -9.2, "C2H4(g)": 5.8, "Zn(C2H5)(hfac)(g)": 5.1, "C2H6(g)": 3.3, "H2(g)": 1.1, "Zn(g)": 0.23}, "left_after_its_purge": {"Zn*": 18, "Zn(C2H5)*": 4.1, "F*": 0.12, "H*": 0.12, "CCO*": 0.056}}]}, "simulated_window_up_to_400_°C": {"rev-vdW-DF2": "50 to 75 °C", "r²SCAN+rVV10": "none", "optB88-vdW": "50 °C", "RPBE": "none", "agreement": "The functionals disagree on whether there is one.", "rev-vdW-DF2, if every adsorbate crowds every other": "50 to 75 and 250 to 400 °C", "what the precursor's own deposition leaves of each window if its carbon can also become graphite with no barrier": {"rev-vdW-DF2": "50 to 75 °C", "optB88-vdW": "50 °C"}, "solids_within_a_cycle": "At 75 °C rev-vdW-DF2 favours solid ZnF2 after Cu(hfac)2, by 0.40 eV an atom; and Cu5Zn8 after Zn(C2H5)2, by 0.07 eV an atom. The model keeps such atoms on top, for another dose to remove, so a real film may be less pure, or that solid.", "self-limited growth, without the window's other conditions": {"rev-vdW-DF2": "50 to 400 °C", "r²SCAN+rVV10": "none", "optB88-vdW": "50 to 400 °C", "RPBE": "none"}}}